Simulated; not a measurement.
{"formula": "BaSrTiO4", "space_group": "I4mm", "property": "relaxed structure and formation energy", "method": {"name": "r²SCAN", "program": "dft", "known_error": "On oxides and halides in our tests, it missed measured formation enthalpies by 0.07 eV per atom and volumes by 1% on average. Its competing phases and elements may have used one too. Put on one zero, their energies agreed within 0.13 meV per atom in nine of ten, but about one magnetic run in fifty ended in another state."}, "notes": ["A learned potential took the relaxation's first steps, and DFT finished it. No distortion of lower symmetry was looked for, except any that an order of spins or orbitals brings, so the crystal may be unstable against one.", "The hull is built from a list of measured and predicted phases of these elements, in the same method. Most of those were relaxed by a learned potential and then loosely by DFT, which in a few left the potential's cell as it was.", "In our tests the cohesive energies of 22 transition metals missed by 0.4 eV per atom on average, and a compound carries its elements' errors in proportion.", "A label such as O1 counts that element's sites, in the structure's order.", "The formation energy is relative to bcc Ba, fcc Sr (ferromagnetic in r²SCAN, unlike the real metal; the moments lower that metal by about 8 meV per Sr atom), ω-Ti (lower in r²SCAN than its usual form) and O₂ molecules.", "Our list of phases has no other structure of this formula, so none was compared.", "The gap in r²SCAN is typically 20 to 30% too narrow, by our tests."], "structure": {"cell": {"a": 3.95, "c": 13}, "sites": [["Ba", "2a", 0, 0, 0], ["Sr", "2a", 0, 0, 0.2888], ["Ti", "2a", 0, 0, 0.6498], ["O", "2a", 0, 0, 0.4952], ["O", "2a", 0, 0, 0.8003], ["O", "4b", 0, 0.5, 0.1524]], "relaxed_in": "r²SCAN", "before_relaxation": {"source": "a calculated one from the Alexandria database", "space_group": "I4mm", "cell": {"a": 3.99, "c": 13.121}, "sites": [["Ba", "2a", 0, 0, 0], ["Sr", "2a", 0, 0, 0.2881], ["Ti", "2a", 0, 0, 0.6498], ["O", "2a", 0, 0, 0.4945], ["O", "2a", 0, 0, 0.7999], ["O", "4b", 0, 0.5, 0.1522]]}}, "values": {"formation_energy_eV_per_atom": -3.292, "energy_above_hull_meV_per_atom": 24, "cohesive_energy_eV_per_atom": 6.13, "band_gap_eV": 2.34, "gap_is_direct": false, "least_direct_gap_eV": 2.5, "density_g_per_cm3": 5.52, "volume_Å3_per_atom": 14.49, "magnetic_order": "none", "dimensions_of_bonding": 3, "is_polar": true, "nearest_neighbours_Å": {"Ti–O": 1.96, "Ba–O": 2.6, "Sr–O": 2.65}, "neighbours": {"Ba": "9 O (1 at 2.60, 4 at 2.79 and 4 at 2.80 Å)", "Sr": "9 O (4 at 2.65, 1 at 2.68 and 4 at 2.80 Å)", "Ti": "6 O (1 at 1.96, 4 at 1.98 and 1 at 2.01 Å) [TiO₆ octahedron]", "O1": "1 Ti at 2.01 Å, 1 Sr at 2.68 Å and 4 Ba at 2.79 Å", "O2": "1 Ti at 1.96 Å, 1 Ba at 2.60 Å and 4 Sr at 2.80 Å", "O3": "2 Ti at 1.98 Å (178° apart), 2 Sr at 2.65 Å and 2 Ba at 2.80 Å"}, "shortest_distances_of_other_pairs_Å": {"Sr–Ti": 3.33, "Ba–Ti": 3.41, "Ba–Sr": 3.75, "Ba–Ba": 3.95, "Sr–Sr": 3.95, "Ti–Ti": 3.95}, "lowest_mixture_of_other_formulas": [{"formula": "Ba2TiO4", "space_group": "P2_1/c", "share_of_atoms": 0.5, "formation_energy_eV_per_atom": -3.286, "structure_is_from": "the Materials Project"}, {"formula": "Sr2TiO4", "space_group": "I4/mmm", "share_of_atoms": 0.5, "formation_energy_eV_per_atom": -3.346, "structure_is_from": "the Materials Project"}], "energy_above_that_mixture_meV_per_atom": 24}, "measured": ["Measured on BaSrTiO4 (phase not stated): formation enthalpy -2276.1 kJ/mol, or -3.37 eV/atom.", "Measured on BaSrTiO4 (phase not stated): formation enthalpy -2276.1 kJ/mol."], "notes_on_the_results": {"notes": ["Through its 9 O, Ba shares faces with 4 Ba, 1 Sr and 4 Ti, edges with 4 Sr, and corners with 4 Ba, 4 Sr and 1 Ti. Through its 9 O, Sr shares faces with 1 Ba, 4 Sr and 4 Ti, edges with 4 Ba, and corners with 4 Ba, 4 Sr and 1 Ti. Through its 6 O, Ti shares faces with 4 Ba and 4 Sr, and corners with 1 Ba, 1 Sr and 4 Ti (Ti–O–Ti 178°).", "No moments survive from a start with parallel spins.", "The band gap is indirect, from a point near k = (0.27, 0, 0) to Γ. The least direct gap lies at the zone-boundary point k = (0, 0, 1). Here k is in the reciprocal axes of the conventional cell."]}, "run_times": {"relaxation_and_ground_state": ["The learned potential PET-MAD, first guess at the structure, which DFT may not use (7 atoms): 10 s on 4 vCPUs (Intel Xeon).", "r²SCAN single point, 2 runs (7 atoms): 10 s (100 k-points, spin-polarised) and 11 s (400 k-points) on 4 vCPUs (AMD EPYC).", "r²SCAN relaxation (7 atoms, 100 k-points, 5 steps): 12 s on 4 vCPUs (AMD EPYC).", "r²SCAN single point with band energies, 2 runs (7 atoms, 100 k-points): 11 s (bands at 60 k-points) and 11 s (bands at 17 k-points) on 4 vCPUs (AMD EPYC).", "Together these used 4.3 vCPU-minutes."]}}